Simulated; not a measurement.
{"formula": "MgCr7(SO4)12", "space_group": "P1", "property": "relaxed structure and formation energy", "method": {"name": "r²SCAN+U (U = 1 eV on Cr)", "program": "dft", "known_error": "On oxides and halides with a U in our tests, it missed measured formation enthalpies by 0.03 eV per atom and volumes by 1% on average. Its competing phases and elements may have used any of our builds. Put on one zero, their energies agreed within 0.13 meV per atom in nine of ten, but about one magnetic run in fifty ended in another state."}, "notes": ["A learned potential took the relaxation's first steps, and DFT finished it. No distortion of lower symmetry was looked for, except any that an order of spins or orbitals brings, so the crystal may be unstable against one.", "The hull is built from a list of measured and predicted phases of these elements, in the same method. Most of those were relaxed by a learned potential and then loosely by DFT, which in a few left the potential's cell as it was.", "The energies of the metals with a U, and of O₂, F₂ and Cl₂, each have a shift that is fitted to measured formation enthalpies.", "The states at the Fermi level are averaged over about 0.1 eV.", "A label such as Cr1 counts that element's sites, in the structure's order.", "The formation energy is relative to hcp Mg, Cr's fitted energy, orthorhombic S₈ and O₂'s fitted energy.", "Our list of phases has no other structure of this formula, so none was compared.", "The relaxed crystal is itself among the listed phases, one from the Materials Project.", "r²SCAN+U can choose the wrong magnetic order, or give one to a crystal that really has none."], "caution": "Some of these results are doubtful; see the notes after them.", "structure": {"cell": {"a": 8.135, "b": 8.753, "c": 14.089, "alpha": 74.42, "beta": 89.98, "gamma": 62.32}, "sites": [["Mg", "1a", -0.0001, 0, 0.0006], ["Cr", "1a", 0.1871, 0.6219, 0.3966], ["Cr", "1a", 0.2325, 0.533, 0.7445], ["Cr", "1a", 0.4293, 0.1439, 0.1407], ["Cr", "1a", 0.4942, 0.0094, 0.4981], ["Cr", "1a", 0.6926, 0.6178, 0.8968], ["Cr", "1a", 0.7347, 0.5315, 0.2446], ["Cr", "1a", 0.9264, 0.1437, 0.6445], ["S", "1a", 0.0456, 0.3278, 0.4476], ["S", "1a", 0.3763, 0.8246, 0.6953], ["S", "1a", 0.4431, 0.8243, 0.3405], ["S", "1a", 0.4482, 0.8202, 0.0504], ["S", "1a", 0.4775, 0.3292, 0.2993], ["S", "1a", 0.4808, 0.3297, 0.589], ["S", "1a", 0.5448, 0.3292, 0.9452], ["S", "1a", 0.8793, 0.8217, 0.1985], ["S", "1a", 0.9403, 0.8256, 0.5515], ["S", "1a", 0.9419, 0.8213, 0.8412], ["S", "1a", 0.9798, 0.3275, 0.7996], ["S", "1a", 0.9845, 0.3267, 0.0906], ["O", "1a", 0.0016, 0.6828, 0.649], ["O", "1a", 0.0164, 0.8355, 0.137], ["O", "1a", 0.0134, 0.157, 0.0798], ["O", "1a", 0.035, 0.1575, 0.8754], ["O", "1a", 0.0832, 0.7772, 0.485], ["O", "1a", 0.0836, 0.4675, 0.4668], ["O", "1a", 0.1222, 0.3846, 0.8106], ["O", "1a", 0.1315, 0.6838, 0.8296], ["O", "1a", 0.1593, 0.3103, 0.1338], ["O", "1a", 0.2014, 0.9977, 0.6733], ["O", "1a", 0.219, 0.1533, 0.4694], ["O", "1a", 0.2786, 0.8362, 0.0067], ["O", "1a", 0.2909, 0.4714, 0.308], ["O", "1a", 0.2945, 0.7777, 0.3272], ["O", "1a", 0.3371, 0.3798, 0.655], ["O", "1a", 0.3394, 0.6838, 0.6757], ["O", "1a", 0.3948, 0.9959, 0.264], ["O", "1a", 0.4087, 0.3121, 0.011], ["O", "1a", 0.4156, 0.9938, 0.0631], ["O", "1a", 0.421, 0.4717, 0.4914], ["O", "1a", 0.4552, 0.8449, 0.44], ["O", "1a", 0.4557, 0.7738, 0.7994], ["O", "1a", 0.4626, 0.3825, 0.84], ["O", "1a", 0.4671, 0.309, 0.1997], ["O", "1a", 0.5088, 0.8451, 0.6288], ["O", "1a", 0.508, 0.681, 0.1509], ["O", "1a", 0.5137, 0.1564, 0.577], ["O", "1a", 0.5292, 0.1556, 0.3753], ["O", "1a", 0.5766, 0.4746, 0.9629], ["O", "1a", 0.5981, 0.7683, 0.9874], ["O", "1a", 0.6247, 0.3778, 0.3132], ["O", "1a", 0.6299, 0.6794, 0.3335], ["O", "1a", 0.6556, 0.3092, 0.6339], ["O", "1a", 0.7037, 0.9962, 0.1739], ["O", "1a", 0.7175, 0.1605, 0.9657], ["O", "1a", 0.7653, 0.8452, 0.5074], ["O", "1a", 0.7912, 0.4703, 0.808], ["O", "1a", 0.7989, 0.7688, 0.8229], ["O", "1a", 0.8392, 0.6816, 0.1792], ["O", "1a", 0.8407, 0.3815, 0.1574], ["O", "1a", 0.8885, 0.9965, 0.7652], ["O", "1a", 0.9064, 0.9987, 0.5641], ["O", "1a", 0.9113, 0.308, 0.5127], ["O", "1a", 0.9217, 0.4706, 0.9926], ["O", "1a", 0.9472, 0.7724, 0.3055], ["O", "1a", 0.9525, 0.8358, 0.9402], ["O", "1a", 0.9653, 0.3117, 0.6986], ["O", "1a", 0.9675, 0.3794, 0.3427]], "relaxed_in": "r²SCAN+U (U = 1 eV on Cr)", "before_relaxation": {"source": "a calculated one from the Alexandria database", "space_group": "P1", "cell": {"a": 8.289, "b": 8.883, "c": 14.356, "alpha": 74.39, "beta": 89.99, "gamma": 62.19}, "sites": [["Mg", "1a", 0, 0, 0], ["Cr", "1a", 0.1873, 0.6217, 0.3968], ["Cr", "1a", 0.2328, 0.5325, 0.7439], ["Cr", "1a", 0.4304, 0.1411, 0.1419], ["Cr", "1a", 0.4934, 0.0112, 0.4978], ["Cr", "1a", 0.6911, 0.6201, 0.896], ["Cr", "1a", 0.7346, 0.5311, 0.2452], ["Cr", "1a", 0.9275, 0.1413, 0.6442], ["S", "1a", 0.046, 0.3269, 0.4476], ["S", "1a", 0.3765, 0.8248, 0.6949], ["S", "1a", 0.4422, 0.8249, 0.3407], ["S", "1a", 0.4473, 0.8216, 0.0499], ["S", "1a", 0.4777, 0.3286, 0.2996], ["S", "1a", 0.4816, 0.3283, 0.5893], ["S", "1a", 0.5447, 0.3292, 0.9458], ["S", "1a", 0.8795, 0.8223, 0.1986], ["S", "1a", 0.9401, 0.8256, 0.5511], ["S", "1a", 0.941, 0.8224, 0.8407], ["S", "1a", 0.98, 0.3266, 0.7995], ["S", "1a", 0.9843, 0.3271, 0.0901], ["O", "1a", 0.003, 0.6824, 0.647], ["O", "1a", 0.0107, 0.8403, 0.1355], ["O", "1a", 0.0119, 0.1601, 0.0771], ["O", "1a", 0.0316, 0.1591, 0.8753], ["O", "1a", 0.0786, 0.7789, 0.484], ["O", "1a", 0.0816, 0.4677, 0.4649], ["O", "1a", 0.1231, 0.3795, 0.8094], ["O", "1a", 0.1273, 0.6841, 0.83], ["O", "1a", 0.1587, 0.3095, 0.1312], ["O", "1a", 0.2028, 0.9962, 0.6744], ["O", "1a", 0.2186, 0.1541, 0.4692], ["O", "1a", 0.2777, 0.8399, 0.0073], ["O", "1a", 0.2938, 0.4711, 0.3083], ["O", "1a", 0.295, 0.7785, 0.3293], ["O", "1a", 0.3431, 0.3756, 0.6564], ["O", "1a", 0.3428, 0.683, 0.6772], ["O", "1a", 0.3909, 0.9955, 0.2641], ["O", "1a", 0.4134, 0.3114, 0.0124], ["O", "1a", 0.4164, 0.9942, 0.0615], ["O", "1a", 0.4189, 0.4707, 0.493], ["O", "1a", 0.4562, 0.8465, 0.4386], ["O", "1a", 0.4571, 0.7758, 0.7975], ["O", "1a", 0.4624, 0.3798, 0.8429], ["O", "1a", 0.464, 0.3081, 0.2016], ["O", "1a", 0.5056, 0.8462, 0.6283], ["O", "1a", 0.5087, 0.6818, 0.148], ["O", "1a", 0.5139, 0.1564, 0.5776], ["O", "1a", 0.5299, 0.1566, 0.3754], ["O", "1a", 0.5759, 0.4748, 0.962], ["O", "1a", 0.5931, 0.7718, 0.9859], ["O", "1a", 0.6244, 0.3755, 0.3116], ["O", "1a", 0.6264, 0.6809, 0.3335], ["O", "1a", 0.6556, 0.3085, 0.6316], ["O", "1a", 0.7044, 0.9945, 0.1758], ["O", "1a", 0.7181, 0.163, 0.9663], ["O", "1a", 0.7656, 0.8459, 0.5089], ["O", "1a", 0.7938, 0.4696, 0.808], ["O", "1a", 0.7983, 0.7715, 0.8239], ["O", "1a", 0.8436, 0.6808, 0.181], ["O", "1a", 0.8458, 0.3784, 0.1573], ["O", "1a", 0.8866, 0.996, 0.7648], ["O", "1a", 0.9082, 0.9971, 0.5633], ["O", "1a", 0.9155, 0.307, 0.5136], ["O", "1a", 0.9206, 0.4713, 0.9932], ["O", "1a", 0.95, 0.7745, 0.3035], ["O", "1a", 0.9521, 0.8396, 0.938], ["O", "1a", 0.9627, 0.3102, 0.7002], ["O", "1a", 0.9666, 0.375, 0.3449]]}}, "values": {"formation_energy_eV_per_atom": -1.799, "energy_above_hull_meV_per_atom": 8, "band_gap_eV": 0.0, "states_at_fermi_level_per_eV_per_atom": 0.22, "unenhanced_sommerfeld_coefficient_mJ_per_K2_per_mol_of_atoms": 0.51, "density_g_per_cm3": 3.02, "volume_Å3_per_atom": 12.45, "magnetic_order": "ferromagnetic", "kind_of_order_is_decided_in_this_method": false, "net_moment_μB_per_formula_unit": 20.0, "dimensions_of_bonding": 3, "is_polar": true, "nearest_neighbours_Å": {"S–O": 1.44, "Cr–O": 1.92, "Mg–O": 2.03}, "neighbours": {"Mg": "6 O (5 at 2.03 and 1 at 2.04 Å) [MgO₆ octahedron, angles 83 to 100°]", "Cr1, Cr2, Cr3, Cr4, Cr5, Cr6 and Cr7": "6 O at 1.92 to 2.00 Å [CrO₆ octahedron, angles 83 to 100°]", "S1, S2, S3, S4, S5, S6, S7, S8, S9, S10, S11 and S12": "4 O at 1.44 to 1.50 Å", "O1, O5, O6, O7, O8, O9, O10, O11, O13, O14, O15, O16, O17, O18, O19, O20, O21, O22, O23, O24, O25, O26, O27, O28, O29, O30, O31, O32, O33, O34, O36, O37, O38, O39, O40, O41, O42, O43, O44, O45, O47 and O48": "1 S at 1.47 to 1.50 Å and 1 Cr at 1.92 to 2.00 Å (S–O–Cr 134 to 153°)", "O2, O3, O4, O12, O35 and O46": "1 S at 1.44 Å and 1 Mg at 2.03 to 2.04 Å"}, "lowest_mixture_of_other_formulas": [{"formula": "Cr2(SO4)3", "space_group": "R-3", "share_of_atoms": 0.875, "formation_energy_eV_per_atom": -1.794}, {"formula": "MgS2O7", "space_group": "P-1", "share_of_atoms": 0.073, "formation_energy_eV_per_atom": -1.896, "structure_is_from": "the Materials Project"}, {"formula": "MgSO4", "space_group": "Cmcm", "share_of_atoms": 0.044, "formation_energy_eV_per_atom": -2.221, "structure_is_from": "the Materials Project"}, {"formula": "O2", "share_of_atoms": 0.007}], "energy_above_that_mixture_meV_per_atom": 8}, "notes_on_the_results": {"notes": ["Through its 6 O, Mg shares corners with 6 S. Through its 6 O, each Cr shares corners with 6 S. Through its 4 O, each S shares corners with 0 to 1 Mg and 3 to 4 Cr.", "The magnetic order is undecided, since the lowest states are too close to rank with confidence.", "Occupations of the d shells' natural orbitals, out of 1 for each spin, with U = 1 eV on Cr: Cr1, majority 0.97 × 3, 0.28, 0.27 and minority 0.22, 0.21, 0.09, 0.08 × 2; Cr2, majority 0.97 × 2, 0.86, 0.29 × 2 and minority 0.23 × 2, 0.10, 0.09 × 2; Cr3, majority 0.97 × 2, 0.94, 0.28, 0.27 and minority 0.22, 0.21, 0.09 × 2, 0.08; Cr4, majority 0.97 × 3, 0.27 × 2 and minority 0.21 × 2, 0.09, 0.08 × 2. Other sites are left out.", "The electrons with a U may settle in several states, and this is the lowest that a search found in this cell.", "Its Fermi level lies less than 0.1 eV below a gap of about 3.0 eV, with 1 hole between them for every 68 atoms. A functional without exact exchange, or a high symmetry, can spread out a carrier that the real crystal traps.", "The crystal comes out as a metal with its U, which suits insulators: a U favours moments, and an order of charges or orbitals that would open a gap can be missed."]}, "run_times": {"relaxation_and_ground_state": ["The learned potential PET-OMat, first guess at the structure, which DFT may not use (68 atoms): 32 s on 4 vCPUs (AMD EPYC).", "r²SCAN+U single point, 65 runs: from 30 s (68 atoms, 12 k-points, spin-polarised, light settings) to 9.5 min (136 atoms, 60 k-points, spin-polarised) on 16 vCPUs, summing to 2.2 h.", "r²SCAN+U search for the lowest filling of the orbitals, 2 runs (68 atoms, 4 k-points, spin-polarised, light settings): 51 s to 3.0 min each on 16 vCPUs (AMD EPYC).", "r²SCAN+U relaxation, 5 runs (spin-polarised): from 6.4 min (68 atoms, 60 k-points, 6 steps) to 43 min (136 atoms, 30 k-points, 17 steps) on 16 vCPUs (AMD EPYC), summing to 1.7 h.", "r²SCAN+U single point with band energies, 2 runs (68 atoms, 120 k-points, spin-polarised): 5.9 min (bands at 44 k-points) and 10 min (bands at 132 k-points) on 16 vCPUs (AMD EPYC).", "Together these used 68 vCPU-hours."]}}